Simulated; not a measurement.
{"formula": "SrEuI2F2", "space_group": "P4mm", "property": "orbital make-up of the electronic states", "method": {"name": "r²SCAN+rVV10, with Löwdin's projections of the states", "program": "our DFT code", "known_error": "In our tests on 61 crystals, our DFT code and VASP agreed within 0.05 eV on a centre and 1 point on a share nine times in ten, but another choice of orbitals often changes a share by 10 to 60% of itself, and typically moves a centre by 0.1 eV, or by 0.3 for an early metal's d and 0.7 for a metal's p."}, "notes": ["Our DFT code projects the states on free atoms' orbitals, made orthogonal by Löwdin's method, and our own script averages over energy, so counts and shares are approximate.", "A shell's centre is the mean energy of the middle 80% of its filled states, over all its element's atoms, and its marks are the means around their 10% and 90% points. Its count includes its share of the bonds, so a formally empty shell has one too.", "What a shell has below the lowest energy that is counted, as in the 2s bands of N, O and F, is left out, so its count can be short.", "Energies are from the valence-band top, and states are counted down to −12 eV. A shell may have gaps between its marks, so its centre is a mean and needn't be a level. Weight in a distant band can pull a mark far out, and the centre too.", "The shares of the highest filled and the lowest empty state are means over any states that are degenerate with them. Those within 0.3 eV can differ, since a flatter band nearby can outweigh that state.", "The rest of the states lies in shells that aren't named, such as most elements' outer s, or in no orbital, as between the atoms. At the lowest empty state it is so large that the named shells are a poor description. Most metals' empty p shells aren't projected on, so their neighbours' counts and shares take in part of that weight.", "The empty d shell of Sr is projected on for the shares, and not for the counts.", "The d shells of Sr and Eu are wide enough to take in part of the neighbours' states, so their weight in the filled states can be too high.", "These states are calculated without spin–orbit coupling, which would split Eu 4f and I 5p.", "The remaining notes are on the crystal's structure and ground state.", "r²SCAN can make the volume of a compound of divalent Eu 5% too small.", "r²SCAN puts europium's filled 4f states too high, so the real gap may be much wider than r²SCAN's.", "With spin–orbit coupling a gap in r²SCAN+rVV10 is usually too narrow, so it needn't be nearer the real one than the gap without.", "r²SCAN+rVV10 can choose the wrong magnetic order, or give one to a crystal that really has none."], "caution": "The crystal's structure or ground state is in some doubt; see the notes after the results.", "structure": {"cell": {"a": 4.221, "c": 8.777}, "sites": [["Sr", "1a", 0, 0, 0], ["Eu", "1b", 0.5, 0.5, 0.3053], ["I", "1a", 0, 0, 0.4808], ["I", "1b", 0.5, 0.5, 0.8167], ["F", "2c", 0.5, 0, 0.151]], "relaxed_in": "r²SCAN+rVV10", "starting_structure": "a calculated one from the Open Quantum Materials Database"}, "values": {"filled_shells": {"Eu 5d": {"electrons_per_atom": 0.8, "centre_eV": -5.72, "lower_mark_eV": -7.9, "upper_mark_eV": -3.3}, "Eu 4f": {"electrons_per_atom": 7.0, "centre_eV": -0.1, "lower_mark_eV": -0.2, "upper_mark_eV": 0.0}, "I 5p": {"electrons_per_atom": 5.5, "centre_eV": -4.13, "lower_mark_eV": -5.1, "upper_mark_eV": -3.4}, "F 2p": {"electrons_per_atom": 5.7, "centre_eV": -7.49, "lower_mark_eV": -7.9, "upper_mark_eV": -7.0}}, "shares_within_0.3_eV_of_the_valence_band_top_percent": {"Eu 4f": 99}, "shares_within_0.3_eV_of_the_conduction_band_bottom_percent": {"Eu 5d": 45, "Sr 4d": 17, "Eu 4f": 2, "F 2p": 2, "I 5p": 1, "the rest": 33}, "shares_of_the_highest_filled_state_percent": {"Eu 4f": 99, "F 2p": 1, "Eu 5d": 1}, "shares_of_the_lowest_empty_state_percent": {"Eu 5d": 32, "Sr 4d": 8, "I 5p": 1, "F 2p": 1, "the rest": 57}, "other_spins_edge_below_the_valence_band_top_eV": 3.14, "other_spins_edge_above_the_conduction_band_bottom_eV": 0.27, "top_and_bottom_have_opposite_spins": false}, "ground_state": {"method": "r²SCAN+rVV10", "program": "our DFT code", "energy_above_hull_meV_per_atom": 0, "magnetic_order": "ferromagnetic", "kind_of_order_is_decided_in_this_method": false}, "notes_on_the_results": {"notes": ["The remaining notes are on the crystal's structure and ground state.", "The magnetic order is undecided, since the lowest states are too close to rank with confidence.", "The gap depends on the order: in r²SCAN+rVV10 and on the same k-points, another state, with opposed spins and no net moment, has a gap that is 0.10 eV wider."]}, "run_times": {"this_property": ["Our DFT code, r²SCAN+rVV10 single point with density of states, 2 runs (6 atoms, 108 k-points, 1,183-point k-mesh for the density of states, spin-polarised): 16 to 52 s each on 16 vCPUs.", "Of these, the runs added for the analysis of the shells (methods run: r²SCAN+rVV10) used 14 vCPU-minutes.", "Of these, the runs added for the analysis of the band edges (methods run: r²SCAN+rVV10) used 4.3 vCPU-minutes.", "A calculation may also rest on runs that weren't added for it."]}}